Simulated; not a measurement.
{"formula": "KFe(HPO3)2", "space_group": "P6_3mc", "property": "refractive index and optical absorption", "method": {"name": "r²SCAN+U by independent particles, moved to HSE06's gap, without excitons, local fields, phonons or spin–orbit coupling", "program": "dft", "known_error": "We have no test on magnets, and in our tests on 54 other crystals with direct gaps over 1.2 eV, it missed the refractive index measured below the gap by 3% on average."}, "notes": ["In a magnet one shift for all transitions is crude, and those within an ion's own shell, which colour many such crystals, are missing.", "The onsets share the error of HSE06's gap. In our tests on 44 magnetic insulators of 3d metals, HSE06 missed the measured gap, mostly an edge of absorption, by 0.7 eV on average, and was usually too wide.", "The remaining notes are on the crystal's structure and ground state.", "In our tests on oxides, the gap in r²SCAN with a U missed measured ones by 0.5 eV on average, and was about as often too wide as too narrow.", "r²SCAN+U can choose the wrong magnetic order, or give one to a crystal that really has none."], "caution": "Some of these results are doubtful; see the notes after them.", "values": {"refractive_index_at_long_wavelengths": 1.68, "electronic_permittivity": 2.82, "refractive_index_at_589_nm": 1.71, "refractive_index_at_589_nm_by_polarisation": {"across c": 1.74, "along c": 1.66}, "birefringence_at_long_wavelengths": 0.064, "birefringence_at_589_nm": 0.075, "abbe_number": 27, "onset_of_direct_absorption_at_1_per_μm_eV": 3.94, "onset_above_band_gap_eV": 0.19, "onset_of_direct_absorption_at_10_per_μm_eV": 4.22, "direct_absorption_at_589_nm_per_μm": 0, "efficiency_of_an_ideal_solar_cell_0.5_μm_thick_by_direct_absorption_percent": 0.1}, "structure": {"cell": {"a": 5.342, "c": 12.21}, "sites": [["K", "2b", "1/3", "2/3", 0], ["Fe", "2b", "1/3", "2/3", 0.296], ["H", "2a", 0, 0, 0.2399], ["H", "2b", "1/3", "2/3", 0.5515], ["P", "2a", 0, 0, 0.3537], ["P", "2b", "1/3", "2/3", 0.6657], ["O", "6c", 0.1572, 0.8428, 0.3937], ["O", "6c", 0.4921, 0.5079, 0.6987]], "relaxed_in": "r²SCAN+U (U = 2.5 eV on Fe)", "starting_structure": "a calculated one from the Materials Cloud three-dimensional crystals database, as copied in the data set Massive Atomic Diversity"}, "ground_state": {"method": "r²SCAN+U", "program": "dft", "energy_above_hull_meV_per_atom": 34, "magnetic_order": "antiferromagnetic"}, "notes_on_the_results": {"notes": ["Every transition is moved up by 1.15 eV, which makes the least direct gap 3.75 eV, as in HSE06. That is also its band gap.", "The transition across r²SCAN+U's least direct gap is weak: its Kane energy 2|p|²/m is 0.01 eV, as a mean over polarisations (0.02 across c and 0.00 along c). Several states lie at each end, and the Kane energy is summed over those at one end. No transition at that point up to 3.0 eV higher has a mean Kane energy of 1 eV.", "Some polarisation reaches 1 per μm at 3.84 eV, and at 4.03 eV all of them do, a spread of 0.19 eV. By axis, it is first reached at 3.91 eV across c and 4.03 eV along c.", "Up to 11 eV, the mean ε₂, smoothed, has 5 peaks, of which the lowest in energy and the most prominent are 1.7 at 4.4 eV, 1.5 at 6.3 eV, 3.1 at 9.7 eV and 3.0 at 10.5 eV.", "The order of its spins splits polarisations that the given structure makes alike, so the spread of the onsets is unsure, and the birefringence may owe something to that order."]}, "run_times": {"this_property": ["HSE06 single point with band energies (48 atoms, 18 k-points, bands at 6 k-points, spin-polarised): 87 s on 32 vCPUs (AMD EPYC).", "r²SCAN+U single point with independent-particle optics, 2 runs (48 atoms, 72 k-points, spin-polarised): 77 s (1 k-point for the optics, 92 empty bands) and 52 min (154 empty bands) on 16 vCPUs (AMD EPYC).", "Together these used 15 vCPU-hours."]}}